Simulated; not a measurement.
{"formula": "PbO", "space_group": "P2_12_12_1", "property": "refractive index and optical absorption", "method": {"name": "r²SCAN by independent particles, moved to HSE06's gap, without excitons, local fields, phonons or spin–orbit coupling", "program": "dft", "known_error": "In our tests on 54 crystals with direct gaps over 1.2 eV, it missed the refractive index measured below the gap by 3% on average, while Abbe numbers were about a quarter too high, and absorption near the edge was often only half the measured."}, "notes": ["If p, d or f levels of Pb form a band edge, spin–orbit coupling mixes them, which can brighten a weak or forbidden transition, though not one that parity forbids, and can shrink the spread between polarisations.", "The onsets share the error of HSE06's gap. In our tests on 56 compounds of Tl, Pb or Bi, HSE06 without spin–orbit coupling missed the measured gap by 0.5 eV on average, and was usually too wide.", "Coordinates of k are in the reciprocal axes of the conventional cell.", "The remaining notes are on the crystal's structure and ground state.", "The gap in r²SCAN is typically 20 to 30% too narrow, by our tests.", "With spin–orbit coupling a gap in r²SCAN is usually too narrow, so it needn't be nearer the real one than the gap without."], "caution": "Some of these results are doubtful; see the notes after them.", "structure": {"cell": {"a": 5.273, "b": 5.539, "c": 10.848}, "sites": [["Pb", "4a", 0.24, 0.0077, 0.0012], ["Pb", "4a", 0.2471, 0.4472, 0.7498], ["O", "4a", 0.1405, 0.9457, 0.2999], ["O", "4a", 0.1473, 0.3674, 0.551]], "relaxed_in": "r²SCAN", "starting_structure": "a calculated one from the Alexandria database"}, "values": {"refractive_index_at_long_wavelengths": 2.46, "electronic_permittivity": 6.06, "refractive_index_at_589_nm": 2.65, "refractive_index_at_589_nm_by_polarisation": {"along a": 2.68, "along b": 2.64, "along c": 2.64}, "birefringence_at_long_wavelengths": 0.034, "birefringence_at_589_nm": 0.038, "abbe_number": 8.8, "onset_of_direct_absorption_at_1_per_μm_eV": 2.96, "onset_above_band_gap_eV": 0.18, "onset_of_direct_absorption_at_10_per_μm_eV": 3.15, "direct_absorption_at_589_nm_per_μm": 0, "efficiency_of_an_ideal_solar_cell_0.5_μm_thick_by_direct_absorption_percent": 4.7}, "measured": ["Measured on PbO (phase not stated): refractive index 2.61 (single crystal, median index).", "Measured on PbO (litharge, tetragonal): refractive index 2.665 (at 671 nm, in the basal plane, lithium light).", "Measured on PbO (litharge, P4/nmm): refractive index 2.54 (at 670.8 nm, along c).", "Measured on PbO (litharge, P4/nmm): refractive index 2.61 (average index, visible).", "Measured on PbO (tetragonal (litharge)): refractive index 2.665 (single crystal, at 670.8 nm, in the basal plane, 298 K).", "Measured on PbO (litharge, P4/nmm): refractive index 2.535 (at 671 nm, along c, lithium line).", "Measured on PbO (phase not stated): refractive index 2.61 (average).", "Measured on PbO (litharge, P4/nmm): refractive index 2.665 (at 671 nm, in the basal plane, lithium line).", "Measured on PbO (massicot, Pbcm): size of the birefringence 0.2.", "Measured on PbO (phase not stated): size of the birefringence 0.13."], "ground_state": {"method": "r²SCAN", "program": "dft", "energy_above_hull_meV_per_atom": 75, "magnetic_order": "none"}, "notes_on_the_results": {"notes": ["Every transition is moved up by 0.46 eV, which makes the least direct gap 2.95 eV, as in HSE06. The band gap in HSE06 is 2.78 eV, and without phonons nothing is absorbed between the two.", "The transition across r²SCAN's least direct gap, at a point near k = (0.35, 0.43, 0), is weak: its Kane energy 2|p|²/m is 0.92 eV, as a mean over polarisations (0.20 along a, 2.5 along b and 0.04 along c). The first transition at that point whose mean Kane energy is 1 eV or more lies 0.12 eV higher.", "Some polarisation reaches 1 per μm at 2.95 eV, and at 3.04 eV all of them do, a spread of 0.08 eV. By axis, it is first reached at 3.04 eV along a, 2.95 eV along b and 3.00 eV along c.", "Up to 10 eV, the mean ε₂, smoothed by 0.1 eV, has a peak of 7.7 at 5.4 eV.", "Sunlight (AM1.5G) offers 3.3 mA/cm² above the band gap of 2.78 eV, of which a film 500 nm thick on a mirror, with no reflection at its front, absorbs 2.1 by direct transitions. With only the radiative loss of a perfect absorber with that gap, a film's efficiency would be 4.7%.", "Spin–orbit coupling, which is left out, narrows the least direct gap by 0.20 eV, and may move the onsets by as much.", "The remaining notes are on the crystal's structure and ground state.", "The crystal lies 75 meV per atom above another structure of this formula, a measured one (COD 9012701) in space group P4/nmm."]}, "run_times": {"this_property": ["HSE06 single point with band energies (16 atoms, 32 k-points, bands at 3 k-points): 32 s on 16 vCPUs (AMD EPYC).", "r²SCAN single point with independent-particle optics (16 atoms, 60 k-points, 30-point k-mesh for the optics, 142 bands, k·p interpolation between the k-points): 2.1 min on 4 vCPUs (Intel Xeon).", "r²SCAN single point with independent-particle optics (16 atoms, 60 k-points, 1 k-point for the optics, 26 empty bands): 35 s on 4 vCPUs (Intel Xeon).", "Together these used 19 vCPU-minutes."]}}